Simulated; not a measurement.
{"formula": "CoSnS", "space_group": "Pmn2_1", "property": "orbital make-up of the electronic states", "method": {"name": "r²SCAN, with Löwdin's projections of the states", "program": "our DFT code", "known_error": "In our tests on 61 crystals, our DFT code and VASP agreed within 0.05 eV on a centre and 1 point on a share nine times in ten, but another choice of orbitals often changes a share by 10 to 60% of itself, and typically moves a centre by 0.1 eV, or by 0.3 for an early metal's d and 0.7 for a metal's p."}, "notes": ["Our DFT code projects the states on free atoms' orbitals, made orthogonal by Löwdin's method, and our own script averages over energy, so counts and shares are approximate.", "A shell's centre is the mean energy of the middle 80% of its filled states, over all its element's atoms, and its marks are the means around their 10% and 90% points. Its count includes its share of the bonds, so a formally empty shell has one too.", "Energies are from the Fermi level, and states are counted down to −12 eV, or −17 for Sn 5s, Sn 5p and S 3p. A shell may have gaps between its marks, so its centre is a mean and needn't be a level. Weight in a distant band can pull a mark far out, and the centre too.", "Densities of states are of both spins, and are converged to about 5%, except beside narrow peaks and in dips. Those at the Fermi level are averaged over about 0.1 eV, so beside a steep edge they take in its tail.", "The rest of the states lies in shells that aren't named, such as most elements' outer s, or in no orbital, as between the atoms. Most metals' empty p shells aren't projected on, so their neighbours' counts and shares take in part of that weight.", "These states are calculated without spin–orbit coupling, which would split Sn 5p.", "The remaining notes are on the crystal's structure and ground state.", "r²SCAN puts the magnetic metals Cr, Fe and Co too low in energy beside many of their compounds, so this crystal's energy above the hull may be too high."], "structure": {"cell": {"a": 3.263, "b": 5.163, "c": 5.931}, "sites": [["Co", "2a", 0, 0.1923, 0], ["Sn", "2a", 0, 0.4434, 0.365], ["S", "2a", 0, 0.0474, 0.6378]], "relaxed_in": "r²SCAN", "starting_structure": "a calculated one from the Alexandria database"}, "values": {"filled_shells": {"Co 3d": {"electrons_per_atom": 7.9, "centre_eV": -1.74, "lower_mark_eV": -4.2, "upper_mark_eV": -0.6}, "Sn 5s": {"electrons_per_atom": 1.5, "centre_eV": -7.12, "lower_mark_eV": -9.9, "upper_mark_eV": -3.2}, "Sn 5p": {"electrons_per_atom": 2.4, "centre_eV": -3.57, "lower_mark_eV": null, "upper_mark_eV": -0.7}, "S 3p": {"electrons_per_atom": 4.5, "centre_eV": -4.62, "lower_mark_eV": -7.0, "upper_mark_eV": -1.8}}, "states_at_the_fermi_level_per_eV_per_atom": 0.41, "mean_states_per_eV_per_atom_in_ranges_from_the_fermi_level": {"−1.5 to 0 eV": 1.11, "−0.3 to 0 eV": 0.51, "0 to 0.3 eV": 0.35, "0 to 1.5 eV": 0.4}, "shares_at_the_fermi_level_percent": {"Co 3d": 61, "Sn 5p": 17, "S 3p": 16, "Sn 5s": 1, "the rest": 5}, "states_at_the_fermi_level_per_eV_per_atom_of_its_element": {"Co 3d": 0.74, "Sn 5s": 0.014, "Sn 5p": 0.21, "S 3p": 0.2}}, "ground_state": {"method": "r²SCAN", "program": "our DFT code", "energy_above_hull_meV_per_atom": 48, "magnetic_order": "none"}, "notes_on_the_results": {"notes": ["Part of Sn 5p lies far down, among the s bands, which pull its lower mark down to −9.8 eV, so that isn't given as a value.", "Within 1.5 eV of the Fermi level the density of states, per eV and atom and averaged over about 0.1 eV, is highest (2.84) at −1.45 eV. It stays above half of that from −1.73 to −1.27 eV, which reaches beyond those 1.5 eV. Within 1.5 eV of the Fermi level it is lowest (0.25) at +0.75 eV.", "The remaining notes are on the crystal's structure and ground state.", "Another structure of this formula, one built by analogy with a form of CoGeS, in space group P2_1/c, lies 44 meV per atom below the crystal."]}, "run_times": {"this_property": ["Our DFT code, r²SCAN single point with density of states (6 atoms, 462 k-points, 2,860-point k-mesh for the density of states): 23 s on 16 vCPUs (AMD EPYC)."]}}